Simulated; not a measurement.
{"compound": "Ir(C7H9O2)3", "formula": "C21H27IrO6", "g_per_mol": 567.7, "ligands_with_charges_guessed_from_their_bond_lengths": {"C7H9O2": "CC(=O)C1=C([O-])CCC1, bound by 2 O in the start"}, "crystal": "This packing is hypothetical. The start is the measured structure of Al(C7H9O2)3 (at 293 K, Perdih, 2012, doi:10.1107/S1600536812021848; COD 2234989), with its Al replaced by Ir. A real crystal of the compound, if there is one, may pack or join in another way, which would probably make it less volatile. As it's used here, it's in P2_1/c and is made of molecules, with 4 C21H27IrO6 in a primitive cell.", "method": "Plane-wave PAW DFT in VASP 6.6.1, at 520 eV, without spin–orbit coupling. rev-vdW-DF2 relaxed the crystal, with its cell and in its starting symmetry unless a mode at Γ proved clearly unstable, and the free molecule. r²SCAN-D4, r²SCAN+rVV10 and, in all but the dearest crystals, PBE0-D4 are single points on those structures. The compound is taken to stay this crystal and to evaporate whole: melting, other crystal forms, the loss of a ligand and decomposition weren't calculated, so a value doesn't show that it can be sublimed. Each molecule is in a cube that keeps it over 9 Å from its images, with a dipole correction. The crystal's k-mesh is 2×1×1 for its energies, in a primitive cell of 8.2×15.0×15.5 Å, and repeats over at least 10.5 Å for its relaxation. PBE0's exact exchange is cut off at 7 Å in both phases. No larger or smaller molecule was tried in the vapour. Its vibrations weren't calculated, so it has no vapour pressure, and the crystal's stability is untested.", "known_errors": ["In a check against measurements, rev-vdW-DF2 met our marks for enthalpies and temperatures, but missed our mark for changes between like compounds. They're mostly halides, carbonyls, cyclopentadienyls and β-diketonates, with no amide or alkoxide. Some vibrations, single points and gases' shapes were redone after its first scores.", "On 69 measured crystals the enthalpy's mean error was 13% in rev-vdW-DF2, 13% in r²SCAN-D4, 19% in r²SCAN+rVV10 and 11% in PBE0-D4, with biases of +8%, +3%, +17% and +3%. Part of that is the measurements', as two of one compound differ by 13% on average, in the 39 that have several. In rev-vdW-DF2 the change between 92 like pairs was off by 14 kJ/mol (81% of its mean size), with the right sign in 40 of the 53 changes of 10 kJ/mol or more.", "On 29, the kelvins at which a measured pressure is reached were off by 8%, 12%, 8% and 12%, in that order of methods, and the pressures by a mean 1.0, 1.6, 1.0 and 1.7 powers of ten. For the 16 metal-organics, hypothetical packings included, log10 of the calculated pressure over the measured one averaged +1.2, +1.9, +0.1 and +2.4, and 9 M(acac)3's entropies of sublimation were 12 to 20% too high, which r²SCAN+rVV10's high enthalpies offset.", "Hypothetical packings were off by 24% in 25 enthalpies and 15% in 6 temperatures, in rev-vdW-DF2. The worst temperature, ZrBr4's, was off by -44%.", "A second DFT program, our DFT code, repeated 44 early crystals' static energies on the same structures. It differed by a mean 1.5% in r²SCAN+rVV10, but was always lower in rev-vdW-DF2: by 4 to 7% for compounds with carbon, and by up to 18% for halides.", "In small crystals, 680 eV (six tested) or finer grids (five) moved the static energies by 0.6% at most. Another 3 Å on the least vacuum and the mesh's least repeat (eleven) moved them by up to 0.3%, or 2% in SbI3. A larger cell for the vibrations moved six crystals' entropies by up to 1.6%, and their lowest optical modes by up to 7%, but in 39 whose first cell had forces of over 0.04 eV/Å it moved the entropy by up to 6%, and in 17 of those a low mode by 10 to 58%. ", "For a random 30 early molecules of over 35 atoms, a longer search of the gas's shapes, from another seed, gained at most 0.6 kJ/mol (0.3% of the static energy). "], "spin": {"net_unpaired_electrons": "0", "about": "The lowest that was found in r²SCAN, for the molecule in its starting shape. It's held in both phases, with the crystal's molecules parallel.", "others_in_kJ_per_mol_above_it": {"2": 204}}, "sublimation": [{"change": "Ir(C7H9O2)3, crystal → Ir(C7H9O2)3, gas", "static_energy_kJ_per_mol": {"rev-vdW-DF2": 188.4, "r²SCAN-D4": 172.3, "r²SCAN+rVV10": 196.0, "PBE0-D4": 167.4, "range": "28.6 kJ/mol, 16% of their mean size"}, "enthalpy_at_298_K_kJ_per_mol_guessed_as_2RT_less": {"rev-vdW-DF2": 183.4, "r²SCAN-D4": 167.3, "r²SCAN+rVV10": 191.0, "PBE0-D4": 162.5, "range": "28.5 kJ/mol, 16% of their mean size"}}], "parts_of_the_first_static_energy_kJ_per_mol": {"parting_the_rigid_molecules_in_rev-vdW-DF2": 195.0, "their_relaxing_in_the_gas_in_rev-vdW-DF2": -6.6, "the_D4_term_of_r²SCAN-D4": 107.5, "the_D4_term_of_PBE0-D4": 180.4}, "in_rev-vdW-DF2": {"mean_bonds_Å": {"relaxed_crystal": {"Ir–O": 2.025}, "gas": {"Ir–O": 2.021}}, "crystal": {"density_g_per_cm3": 1.974, "short_contacts_between_molecules_Å": {"C···H": 2.49, "O···H": 2.24, "H···H": 2.11}, "space_group": "P2_1/c", "hall_symbol": "-P 2ybc", "cell_Å_and_degrees": [8.208, 15.513, 15.021, 90.0, 93.225, 90.0], "fractional_sites": "Ir 0.1487 0.6705 0.3367; O 0.1178 0.5416 0.3506; O 0.1854 0.7979 0.3160; O 0.0397 0.6612 0.2132; O 0.2493 0.6891 0.4616; O 0.9189 0.6838 0.3770; O 0.3802 0.6521 0.3004; C 0.1655 0.4993 0.4222; C 0.0699 0.8546 0.3213; C 0.1228 0.6484 0.1435; C 0.2800 0.6237 0.5128; C 0.8460 0.7571 0.3678; C 0.4051 0.6395 0.2174; C 0.2459 0.5357 0.4981; C 0.9074 0.8366 0.3393; C 0.2920 0.6352 0.1436; C 0.1326 0.4038 0.4181; C 0.1225 0.9464 0.3104; C 0.0242 0.6498 0.0563; C 0.3614 0.6375 0.6045; C 0.6725 0.7667 0.3945; C 0.5774 0.6308 0.1876; C 0.3072 0.4842 0.5794; C 0.7752 0.9048 0.3435; C 0.3818 0.6188 0.0596; C 0.4242 0.5472 0.6303; C 0.6174 0.8510 0.3486; C 0.5515 0.5876 0.0957; H 0.0365 0.3893 0.3664; H 0.0984 0.3787 0.4830; H 0.2441 0.3691 0.4003; H 0.2520 0.9485 0.2961; H 0.1054 0.9828 0.3725; H 0.0488 0.9799 0.2573; H 0.0301 0.5870 0.0220; H 0.0742 0.6983 0.0117; H 0.8964 0.6651 0.0678; H 0.2701 0.6615 0.6502; H 0.4570 0.6874 0.6032; H 0.6746 0.7723 0.4682; H 0.5954 0.7109 0.3758; H 0.6586 0.5958 0.2359; H 0.6303 0.6964 0.1821; H 0.3709 0.4245 0.5618; H 0.2053 0.4644 0.6199; H 0.7708 0.9494 0.2863; H 0.7950 0.9454 0.4041; H 0.3206 0.5702 0.0156; H 0.3899 0.6782 0.0192; H 0.4326 0.5361 0.7028; H 0.5474 0.5380 0.6066; H 0.5205 0.8839 0.3831; H 0.5673 0.8361 0.2806; H 0.6489 0.6020 0.0505; H 0.5487 0.5171 0.1047"}, "gas": {"Ir(C7H9O2)3": {"search": "The learned potential OrbMol-v2 relaxed 16 shaken starts, with any groups turned, and no other isomer tried. DFT relaxed the shape that it has in the crystal's start, and the potential's lowest. They ended within 0.3 kJ/mol.", "ligand_atoms_at_bonding_distance": "Ir has 6 O", "dipole_D": 0.26, "structure_Å": "Ir 0.021 -0.005 -0.033; O -1.668 -1.103 -0.164; O 1.797 0.944 0.116; O 0.798 -1.240 -1.429; O -0.700 1.361 1.274; O -0.694 1.096 -1.573; O 0.597 -1.088 1.575; C -2.733 -0.819 0.512; C 2.132 1.915 -0.669; C 1.418 -2.332 -1.117; C -1.905 1.236 1.701; C 0.043 2.027 -2.064; C 1.215 -2.198 1.386; C -2.872 0.256 1.404; C 1.342 2.435 -1.707; C 1.609 -2.820 0.186; C -3.889 -1.756 0.278; C 3.492 2.499 -0.395; C 1.951 -3.105 -2.294; C -2.470 2.266 2.653; C -0.493 2.887 -3.187; C 1.661 -3.016 2.577; C -4.151 0.573 2.159; C 1.759 3.600 -2.588; C 2.349 -4.105 0.510; C -3.687 1.553 3.260; C 0.775 3.524 -3.776; C 1.940 -4.399 1.970; H -3.620 -2.488 -0.492; H -4.785 -1.199 -0.041; H -4.153 -2.287 1.207; H 3.932 2.013 0.484; H 3.424 3.584 -0.218; H 4.159 2.355 -1.261; H 1.468 -4.093 -2.361; H 3.034 -3.282 -2.189; H 1.759 -2.548 -3.219; H -2.770 3.155 2.066; H -1.718 2.597 3.383; H -1.166 3.649 -2.750; H -1.088 2.299 -3.900; H 0.910 -3.007 3.380; H 2.581 -2.557 2.987; H -4.638 -0.319 2.585; H -4.896 1.055 1.496; H 2.807 3.542 -2.920; H 1.649 4.564 -2.052; H 2.092 -4.939 -0.163; H 3.446 -3.964 0.434; H -4.480 2.243 3.581; H -3.365 0.977 4.143; H 0.592 4.501 -4.245; H 1.191 2.854 -4.546; H 2.699 -4.971 2.522; H 1.008 -4.989 1.971"}}}, "run_times": ["r²SCAN single point on a molecule, to choose its spin, in VASP, 2 runs (55 atoms): 76 to 425 s each on 16 vCPUs (AMD EPYC).", "rev-vdW-DF2 relaxation of a crystal and its cell in VASP (220 atoms): 3,141 s on 32 vCPUs (Intel Xeon).", "single points on a crystal, up to r²SCAN+rVV10, in VASP (220 atoms): 789 s on 32 vCPUs (AMD EPYC).", "single points on a crystal, up to PBE0, in VASP (220 atoms): 2,545 s on 32 vCPUs (Intel Xeon).", "rev-vdW-DF2 single point on a molecule in its crystal's shape, in VASP (55 atoms): 383 s on 16 vCPUs (AMD EPYC).", "a search of a molecule's shapes, with the learned potential OrbMol-v2 (55 atoms): 97 s on 8 vCPUs (AMD EPYC).", "rev-vdW-DF2 relaxation of a molecule in VASP, 2 runs (55 atoms): 2,534 to 2,893 s each on 16 vCPUs (AMD EPYC, Intel Xeon).", "single points on a molecule, up to r²SCAN+rVV10, in VASP (55 atoms): 720 s on 16 vCPUs (AMD EPYC).", "single points on a molecule, up to PBE0, in VASP (55 atoms): 1,121 s on 16 vCPUs (AMD EPYC)."]}